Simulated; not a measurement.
{"formula": "NiCr2S4", "space_group": "Fd-3m", "property": "Bader charges", "method": {"name": "r²SCAN, with Bader's analysis of the density", "program": "our DFT code", "known_error": "In our tests on over 100 crystals, our DFT code's and VASP's mean charges of an element differed by 0.01 e in the median, and by about 0.3 e at most, in perchlorates, where our DFT code's match a calculation with all the electrons."}, "notes": ["A Bader charge is not an oxidation state: in a salt it's usually smaller, and in an alloy it also counts how the atoms share the space.", "Our own script averages the atoms' charges, and gives any maximum of the density on a bond between two like atoms of a non-metal or metalloid to those atoms.", "Electrons between the atoms, as in an electride, count as an atom's unless the density has a maximum there.", "The remaining notes are on the crystal's structure and ground state.", "Without a U, r²SCAN can turn an insulating sulfide or selenide with moments into a metal, as r²SCAN did GaV₄S₈ in our tests, though most such metals had no gap in HSE06 either.", "r²SCAN can give a metal moments that are too large, or that the real one lacks, and can choose the wrong order."], "caution": "The crystal's structure or ground state is in some doubt; see the notes after the results.", "values": {"mean_charges_e": {"Ni": 0.72, "Cr": 1.39, "S": -0.88}, "mean_basin_volumes_Å3": {"Ni": 12.8, "Cr": 9.4, "S": 21.5}}, "structure": {"origin_choice": 2, "cell": {"a": 9.797}, "sites": [["Ni", "8a", 0.125, 0.125, 0.125], ["Cr", "16d", 0.5, 0.5, 0.5], ["S", "32e", 0.2562, 0.2562, 0.2562]], "relaxed_in": "r²SCAN", "starting_structure": "a calculated one from the Alexandria database"}, "ground_state": {"method": "r²SCAN", "program": "our DFT code", "energy_above_hull_meV_per_atom": 11, "magnetic_order": "ferrimagnetic"}, "notes_on_the_results": {"notes": ["The remaining notes are on the crystal's structure and ground state.", "The crystal lies 11 meV per atom above another structure of this formula, one from our own calculations in space group I4_1md."]}, "run_times": {"this_property": ["Our DFT code, r²SCAN single point with Bader charges (14 atoms, 432 k-points, spin-polarised): 60 s on 4 vCPUs (Intel Xeon)."]}}